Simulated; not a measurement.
{"formula": "SnS2", "space_group": "R-3m", "property": "effective masses", "method": {"name": "r²SCAN+rVV10 without spin–orbit coupling or phonons, as the bare bands' conductivity masses, averaged over each edge's carriers at 300 K", "program": "The DFT code and BoltzTraP2 26.3.1", "known_error": "In our tests against HSE06 with spin–orbit coupling, r²SCAN's mean masses were 8% off for the electrons of 12 semiconductors and 13% off for the holes of nine, which were mostly too light."}, "notes": ["A carrier's mass is the harmonic mean over directions.", "The distance to the next band is the least at one k-point, among the states within 0.1 eV of the edge.", "Coordinates of k are in the reciprocal axes of the conventional cell.", "The remaining notes are on the crystal's structure and ground state.", "The gap in r²SCAN+rVV10 is typically 20 to 30% too narrow, by our tests."], "values": {"electron_mass_mₑ": 0.54, "electron_masses_by_direction_mₑ": {"in the ab plane": 0.4, "along c": 1.7}, "electron_density_of_states_mass_mₑ": 1.8, "effective_density_of_conduction_states_at_300_K_per_cm3": 6.2e+19, "conduction_bottom_at": "zone-boundary point k = (0, 0.5, 1)", "distance_to_the_next_conduction_band_eV": 0.0, "hole_mass_mₑ": 1.3, "hole_masses_by_direction_mₑ": {"in the ab plane": 3.8, "along c": 0.57}, "hole_density_of_states_mass_mₑ": 6.2, "effective_density_of_valence_states_at_300_K_per_cm3": 3.9e+20, "valence_top_at": "near k = (0.1, 0.1, 0)", "distance_to_the_next_valence_band_eV": 0.0}, "structure": {"cell": {"a": 3.661, "c": 53.7}, "sites": [["Sn", "3a", 0, 0, 0], ["Sn", "6c", 0, 0, 0.4445], ["S", "6c", 0, 0, 0.1385], ["S", "6c", 0, 0, 0.2494], ["S", "6c", 0, 0, 0.3606]], "relaxed_in": "r²SCAN+rVV10", "starting_structure": "a calculated one from the Materials Cloud three-dimensional crystals database, as copied in the data set Massive Atomic Diversity"}, "ground_state": {"method": "r²SCAN+rVV10", "program": "dft", "energy_above_hull_meV_per_atom": 0, "magnetic_order": "none"}, "run_times": {"this_property": ["r²SCAN+rVV10 single point with band energies, 2 runs (9 atoms, 49 k-points): 5 s (bands at 2 k-points) and 7 s (bands at 32 k-points) on 4 vCPUs (AMD EPYC).", "r²SCAN+rVV10 single point with band energies, 5 runs (9 atoms, 49 k-points): from 7 s (bands at 262 k-points) to 16 s (bands at 320 k-points) on 16 vCPUs (AMD EPYC), summing to 48 s.", "BoltzTraP2, band interpolation and Boltzmann transport (9 atoms, 10 bands, 714 irreducible k-points): 28 s on 4 vCPUs (AMD EPYC).", "Together these used 15 vCPU-minutes."]}}